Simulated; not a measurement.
{"formula": "NdMn2Si2", "space_group": "I4/mmm", "property": "core-level binding energy in X-ray photoemission", "of": {"line": "Si 2p3/2"}, "method": {"name": "HSE06 without the valence electrons' spin–orbit coupling, with a core electron lifted to the Fermi level on one atom in a supercell of 40 atoms, and the valence electrons relaxed (ΔSCF)", "program": "our DFT code", "known_error": "In our tests without moments, this calculation in HSE06 missed 25 measured lines of B to Ti by 0.45 eV on average, mostly on the low side."}, "notes": ["The spins were started in the crystal's antiferromagnetic order.", "The energies are the calculation's own, with no measured line to set their scale. In the supercell, our DFT code's search for a lower state of the electrons was off. Satellites, vibrations and surfaces are left out.", "The remaining notes are on the crystal's structure and ground state.", "Nd is calculated as trivalent, with its 4f electrons held in the core, so their moment and levels are left out. Its PAW file is pslibrary's, regenerated with an added f projector that was set by agreement with VASP.", "r²SCAN can give a metal moments that are too large, or that the real one lacks, and can choose the wrong order.", "r²SCAN's large moments on Mn made several metals' volumes over 5% too large in our tests."], "structure": {"cell": {"a": 4.123, "c": 10.457}, "sites": [["Nd", "2a", 0, 0, 0], ["Mn", "4d", 0, 0.5, 0.25], ["Si", "4e", 0, 0, 0.3826]], "relaxed_in": "r²SCAN", "starting_structure": "a measured one from the Crystallography Open Database"}, "values": {"binding_energy_from_the_fermi_level_eV": 98.68, "counted_from": "the Fermi level"}, "ground_state": {"method": "r²SCAN", "program": "our DFT code", "energy_above_hull_meV_per_atom": 0, "magnetic_order_without_4f_moments": "antiferromagnetic"}, "notes_on_the_results": {"notes": ["The same calculation in plain r²SCAN gives 100.37 eV. Part of that difference is the core's own, and alike in all of the element's crystals."]}, "run_times": {"this_property": ["Our DFT code, HSE06 single point (5 atoms, 256 k-points, spin-polarised): 1.7 min on 16 vCPUs (AMD EPYC).", "Our DFT code, HSE06 ΔSCF core-level binding energy from a ground state and a core-hole run (40 atoms, 32 k-points, spin-polarised): 37 min on 32 vCPUs (Intel Xeon).", "Our DFT code, r²SCAN single point (5 atoms, 256 k-points, spin-polarised): 16 s on 4 vCPUs (Intel Xeon).", "Our DFT code, r²SCAN ΔSCF core-level binding energy from a ground state and a core-hole run (40 atoms, 32 k-points, spin-polarised): 2.5 min on 16 vCPUs (AMD EPYC).", "Together these used 21 vCPU-hours."]}}